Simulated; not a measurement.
{"formula": "BaV2As2", "space_group": "I4/mmm", "property": "magnetic ordering temperature, exchange couplings and magnons", "method": {"name": "r²SCAN linear response, with a classical Monte Carlo", "program": "The DFT code and UppASD 6.0.2"}, "notes": ["The spins are turned slightly, with all the electrons free to relax, and the energy is mapped on E = −Σ J e·e over pairs of unit vectors, so a positive J favours parallel spins.", "The Curie–Weiss temperature is much rougher than an ordering temperature, and can have the wrong sign where couplings compete.", "A coupling's neighbours are the number of such pairs that an atom of its first site has, on average.", "The remaining notes are on the crystal's structure and ground state.", "r²SCAN's large moments on V made several metals' volumes over 5% too large in our tests."], "caution": "Some of these results are doubtful; see the notes after them.", "structure": {"cell": {"a": 3.998, "c": 13.9}, "sites": [["Ba", "2a", 0, 0, 0], ["V", "4d", 0, 0.5, 0.25], ["As", "4e", 0, 0, 0.3608]], "relaxed_in": "r²SCAN", "starting_structure": "a calculated one from the Alexandria database"}, "values": {"neel_temperature_K": 421, "mean_field_temperature_K": 723, "curie_weiss_temperature_K": -903, "model_keeps_the_order": true, "magnon_bandwidth_meV": 273, "fastest_magnon_speed_km_per_s": 96, "mean_spins_with_what_they_induce_μB": {"V": 1.72}, "chief_couplings": [{"pair": "V–V", "distance_Å": 2.83, "neighbours": 4, "spins": "opposed", "J_meV": -39.1}, {"pair": "V–V", "distance_Å": 4.0, "neighbours": 4, "spins": "parallel", "J_meV": -5.7}, {"pair": "V–V", "distance_Å": 5.65, "neighbours": 4, "spins": "parallel", "J_meV": 6.9}, {"pair": "V–V", "distance_Å": 6.32, "neighbours": 8, "spins": "opposed", "J_meV": -4.6}, {"pair": "V–V", "distance_Å": 7.5, "neighbours": 8, "spins": "opposed", "J_meV": -2.8}, {"pair": "V–V", "distance_Å": 8.02, "neighbours": 4, "spins": "parallel", "J_meV": -3.8}, {"pair": "V–V", "distance_Å": 8.02, "neighbours": 4, "spins": "parallel", "J_meV": -1.3}, {"pair": "V–V", "distance_Å": 8.48, "neighbours": 4, "spins": "opposed", "J_meV": 4.8}]}, "ground_state": {"method": "r²SCAN", "program": "dft", "energy_above_hull_meV_per_atom": 0, "magnetic_order": "antiferromagnetic"}, "notes_on_the_results": {"notes": ["In this calculation it is a metal.", "All of one atom's couplings add up to: V +187 meV. In such a sum each counts as positive where it favours this order. The model fades them out between 12 and 24 Å, and each sum is of the faded ones, though the chief couplings are given whole. In the model, parallel spins lie 210 meV per spin above this order, with the structure held.", "In the model this order is stable against every small turn, so no spiral, canting or other order lies lower.", "In one direction its order has next to no stiffness, since its layers or chains are hardly coupled or since couplings cancel, and a lone layer or chain of such spins never quite orders. So the Monte Carlo's figure is only an estimate: the temperature at which the order spreads across the finite sample that was simulated, or across one of its layers. Whether and where the real crystal orders would depend on its anisotropy and on quantum fluctuations, which are left out. Couplings that oppose this order cancel 37% of those that favour it. The Monte Carlo's figure is sensitive to errors in that share.", "The magnons are from linear spin-wave theory without anisotropy. The long waves' speed in the slowest direction couldn't be settled. The higher magnons would be broadened by the electrons' spin flips.", "The response is on a k-mesh of 400 points, with a smearing of 0.1 eV.", "A metal's distant couplings converge slowly. In our test on 142 metals of up to 16 atoms, by the force theorem, a k-mesh 1.5 times as fine, with the couplings faded out by 36 Å, changed the mean-field temperature by a median 1%. It changed those stiffnesses and magnon speeds that we would give as values by a median 3%, and one in ten by over 14%, and it reversed the order's stability against small turns in 9 of the metals.", "The remaining notes are on the crystal's structure and ground state.", "Only some starts reach its moments, and DFT often gives such a metal moments that the real one lacks, so this one's may not be real."]}, "run_times": {"this_property": ["r²SCAN single point (10 atoms, 64 k-points, spin-polarised, light settings): 7 s on 4 vCPUs (AMD EPYC).", "r²SCAN single point with exchange couplings (10 atoms, 400 k-points, spin-polarised): 8.6 min on 8 vCPUs (Intel Xeon).", "UppASD, classical Heisenberg Monte Carlo temperature scan with the model's ground state and spin waves (4 spins and 2,108 couplings per cell, supercells of some thousands of spins): 15 min on 2 vCPUs (AMD EPYC).", "Together these used 98 vCPU-minutes."]}}